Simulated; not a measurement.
{"formula": "Ta2Ru5ZnB2", "space_group": "P4/mbm", "property": "Mössbauer parameters", "of": {"nucleus": "99Ru"}, "method": {"name": "r²SCAN", "program": "dft", "known_error": "In our tests its isomer shifts missed 11 measured ones by 0.06 mm/s on average, of a range of 1.9."}, "notes": ["The parameters are for atoms at rest. Velocities are for the γ ray of 89.4 keV. The coupling is eQVzz, for the excited level's tabulated quadrupole moment Q of +231 mb (Stone, IAEA, INDC(NDS)-0833, 2021). A site's number counts its element's sites in the structure's order.", "The isomer shift is against Ru metal, from the density at the nucleus by a straight line that is fitted to the measured shifts of 11 sites. Four of those are complex ions, which we calculated in salts of our own choice. We haven't compared this nucleus's calculated couplings with measured ones.", "Spin–orbit coupling is left out, which can move the gradients at and beside Ta. In our tests it moved some heavy elements' by next to nothing, and Bi's in Bi₂Se₃ by over half.", "Where the asymmetry is near 1, the signs and Vzz's axis say little."], "structure": {"cell": {"a": 9.196, "c": 3.004}, "sites": [["Ta", "4g", 0.1768, 0.6768, 0], ["Ru", "2c", 0, 0.5, 0.5], ["Ru", "8j", 0.0714, 0.2149, 0.5], ["Zn", "2a", 0, 0, 0], ["B", "4g", 0.3741, 0.8741, 0]], "relaxed_in": "r²SCAN", "starting_structure": "a calculated one from the Alexandria database"}, "values": {"sites": {"Ru1": {"isomer_shift_mm_per_s": -0.08, "quadrupole_coupling_mm_per_s": 0.4, "Vzz_1e21_V_per_m2": 5.12, "asymmetry": 0.84, "Vzz_axis": "along c"}, "Ru2": {"isomer_shift_mm_per_s": -0.24, "quadrupole_coupling_mm_per_s": -0.13, "Vzz_1e21_V_per_m2": -1.73, "asymmetry": 0.5, "Vzz_axis": "at right angles to c"}}, "mean_isomer_shift_mm_per_s": -0.21}, "ground_state": {"method": "r²SCAN", "program": "dft", "energy_above_hull_meV_per_atom": 0, "magnetic_order": "none"}, "notes_on_the_results": {"notes": ["At Ru2, a coarser mesh of k-points changes the quadrupole coupling by 0.03 mm/s.", "By Löwdin's projections, Ru1's d orbitals hold 7.24 electrons, and dxy + dx²−y² − (dxz + dyz)/2 − dz² is +0.06, with z along the axis of Vzz; Ru2's d orbitals hold 7.38 electrons, and dxy + dx²−y² − (dxz + dyz)/2 − dz² is −0.01, with z along the axis of Vzz. These counts move charge from anions to cations, so they compare only between sites with like neighbours, and to about 0.03 electron. A positive imbalance makes Vzz more positive, but uneven p orbitals, which aren't counted, often outweigh it."]}, "run_times": {"this_property": ["r²SCAN single point with electric field gradients, 2 runs (20 atoms): 9 s (352 k-points) and 14 s (700 k-points) on 16 vCPUs (AMD EPYC).", "r²SCAN single point (20 atoms, 352 k-points): 17 s on 16 vCPUs (AMD EPYC).", "Together these used 11 vCPU-minutes."]}}